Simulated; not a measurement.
{"formula": "Na3Sr3TcO8", "space_group": "R-3m", "property": "relaxed structure and formation energy", "method": {"name": "r²SCAN", "program": "dft", "known_error": "On oxides and halides in our tests, it missed measured formation enthalpies by 0.07 eV per atom and volumes by 1% on average. Its competing phases and elements may have used any of our builds. Put on one zero, their energies agreed within 0.13 meV per atom in nine of ten, but about one magnetic run in fifty ended in another state."}, "notes": ["A learned potential took the relaxation's first steps, and DFT finished it. No distortion of lower symmetry was looked for, except any that an order of spins or orbitals brings, so the crystal may be unstable against one.", "The hull is built from a list of measured and predicted phases of these elements, in the same method. Most of those were relaxed by a learned potential and then loosely by DFT, which in a few left the potential's cell as it was.", "In our tests the cohesive energies of 22 transition metals missed by 0.4 eV per atom on average, and a compound carries its elements' errors in proportion.", "The density takes Tc's mass number as 98.", "A label such as O1 counts that element's sites, in the structure's order.", "The formation energy is relative to bcc Na, fcc Sr (ferromagnetic in r²SCAN, unlike the real metal; the moments lower that metal by about 8 meV per Sr atom), hcp Tc and O₂ molecules.", "Our list of phases has no other structure of this formula, so none was compared.", "Technetium has no stable isotope, so this crystal is radioactive."], "structure": {"cell": {"a": 7.007, "c": 16.431}, "sites": [["Na", "9d", 0.5, 0, 0.5], ["Sr", "9e", 0.5, 0, 0], ["Tc", "3a", 0, 0, 0], ["O", "6c", 0, 0, 0.2539], ["O", "18h", 0.1283, 0.8717, 0.0656]], "relaxed_in": "r²SCAN", "before_relaxation": {"source": "a calculated one from the Alexandria database", "space_group": "R-3m", "cell": {"a": 7.075, "c": 16.747}, "sites": [["Na", "9d", 0.5, 0, 0.5], ["Sr", "9e", 0.5, 0, 0], ["Tc", "3a", 0, 0, 0], ["O", "6c", 0, 0, 0.255], ["O", "18h", 0.1294, 0.8706, 0.0655]]}}, "values": {"formation_energy_eV_per_atom": -2.187, "energy_above_hull_meV_per_atom": 81, "cohesive_energy_eV_per_atom": 4.69, "band_gap_eV": 1.0, "gap_is_direct": true, "least_direct_gap_eV": 1.0, "density_g_per_cm3": 3.98, "volume_Å3_per_atom": 15.52, "magnetic_order": "none", "dimensions_of_bonding": 3, "is_polar": false, "nearest_neighbours_Å": {"Tc–O": 1.89, "Sr–O": 2.41, "Na–O": 2.47}, "neighbours": {"Na": "6 O (4 at 2.47 and 2 at 2.48 Å) [NaO₆ octahedron, angles 66 to 114°]", "Sr": "6 O (2 at 2.41 and 4 at 2.53 Å)", "Tc": "6 O at 1.89 Å [TcO₆ octahedron]", "O1": "3 Sr at 2.41 Å and 3 Na at 2.48 Å", "O2": "1 Tc at 1.89 Å, 2 Na at 2.47 Å and 2 Sr at 2.53 Å"}, "shortest_distances_of_other_pairs_Å": {"Na–Sr": 3.4, "Na–Tc": 3.4, "Na–Na": 3.5, "Sr–Sr": 3.5, "Sr–Tc": 3.5}, "lowest_mixture_of_other_formulas": [{"formula": "Na5TcO6", "space_group": "C2/m", "share_of_atoms": 0.4, "formation_energy_eV_per_atom": -1.744, "structure_is_by_analogy": true}, {"formula": "NaSr2TcO6", "space_group": "P2_1/c", "share_of_atoms": 0.333, "formation_energy_eV_per_atom": -2.331, "structure_is_from": "Alexandria"}, {"formula": "SrO", "space_group": "Fm-3m", "share_of_atoms": 0.267, "formation_energy_eV_per_atom": -2.976, "structure_is_from": "the Materials Project"}], "energy_above_that_mixture_meV_per_atom": 81}, "notes_on_the_results": {"notes": ["Through its 6 O, Na shares edges with 4 Na, 4 Sr and 2 Tc, and corners with 6 Sr. Through its 6 O, Sr shares edges with 4 Na, 4 Sr and 2 Tc, and corners with 6 Na. Through its 6 O, Tc shares edges with 6 Na and 6 Sr.", "No moments survive from a start with parallel spins.", "The band gap is direct, at Γ.", "At its size, the gap in r²SCAN is typically 20 to 40% too narrow, by our tests, and can be under half the real one."]}, "run_times": {"relaxation_and_ground_state": ["The learned potential PET-MAD, first guess at the structure, which DFT may not use (15 atoms): 13 s on 4 vCPUs (AMD EPYC).", "r²SCAN single point, 3 runs (15 atoms): from 10 s (50 k-points, spin-polarised) to 11 s (6×6×6 k-mesh) on 4 vCPUs (Intel Xeon), summing to 31 s.", "r²SCAN relaxation (15 atoms, 80 k-points, 4 steps): 13 s on 4 vCPUs (Intel Xeon).", "r²SCAN single point with band energies (15 atoms, 98 k-points, bands at 65 k-points): 7 s on 16 vCPUs (Intel Xeon).", "r²SCAN single point with band energies (15 atoms, 98 k-points, bands at 8 k-points): 9 s on 4 vCPUs (Intel Xeon).", "Together these used 6.3 vCPU-minutes."]}}